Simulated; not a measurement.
{"formula": "AgInSnTe4", "space_group": "I-4", "property": "electronic permittivity and Born charges", "method": {"name": "HSE06 perturbation theory, with the ions held, on the structure from r²SCAN+rVV10", "program": "dft", "known_error": "In our tests of HSE06 on 19 crystals without moments, the electronic permittivity was typically 2% from the measured one, and at worst 35% too low."}, "notes": ["The indices and the reflectance, at normal incidence, hold well below the gap and above the vibrations, and the polarisability is by Clausius and Mossotti's relation. A single permittivity is a mean over directions, and the single index and the reflectance follow from the mean electronic permittivity. The principal indices are listed lowest first, and the birefringence is their spread.", "Tensors have x along a and y in the plane of a and b, and a Born tensor is that of the atom at its site's listed position, with a row for each direction of the field.", "The structure's stability wasn't tested in HSE06.", "The values leave out spin–orbit coupling.", "The remaining notes are on the crystal's structure and ground state.", "r²SCAN+rVV10 puts Cu's and Ag's filled d levels too high, so such a compound's gap is typically 0.6 to 1.1 eV too narrow, and can close.", "With spin–orbit coupling a gap in r²SCAN+rVV10 is usually too narrow, so it needn't be nearer the real one than the gap without."], "caution": "Some of these results are doubtful; see the notes after them.", "structure": {"cell": {"a": 6.244, "c": 12.245}, "sites": [["Ag", "2a", 0, 0, 0], ["In", "2c", 0, 0.5, 0.25], ["Sn", "2b", 0, 0, 0.5], ["Te", "8g", 0.2207, 0.2768, 0.6371]], "relaxed_in": "r²SCAN+rVV10", "starting_structure": "a guess, made by putting other elements into another crystal's structure, and relaxing or resizing it with learned potentials"}, "values": {"electronic_permittivity": 9.59, "refractive_index": 3.1, "principal_refractive_indices": [3.085, 3.085, 3.121], "birefringence": 0.036, "reflectance_below_the_gap": 0.262, "electronic_polarisability_Å3_per_formula_unit": 42.2, "electronic_permittivity_tensor": [[9.52, 0, 0], [0, 9.52, 0], [0, 0, 9.74]], "born_charges_e": [{"site": "Ag", "mean": 1.06, "tensor": [[1.08, -0.04, 0], [0.04, 1.08, 0], [0, 0, 1.03]]}, {"site": "In", "mean": 2.84, "tensor": [[2.8, -0.56, 0], [0.56, 2.8, 0], [0, 0, 2.93]]}, {"site": "Sn", "mean": 2.74, "tensor": [[2.58, 0.65, 0], [-0.65, 2.58, 0], [0, 0, 3.05]]}, {"site": "Te", "mean": -1.66, "tensor": [[-2.05, -0.16, -0.45], [-0.13, -1.18, 0.36], [-0.41, 0.58, -1.75]]}]}, "ground_state": {"method": "r²SCAN+rVV10", "program": "dft", "energy_above_hull_meV_per_atom": 5, "magnetic_order": "none"}, "notes_on_the_results": {"notes": ["Those differ slightly, which adds to the error of any difference between the runs, and can by itself fail a check.", "The field's k-mesh was a little too coarse. So HSE06's response is corrected by two thirds of the change that r²SCAN shows from that mesh to a converged one, since HSE06's electronic permittivity changed by about that share in our tests. Uncorrected, the mean electronic permittivity is 9.34.", "Where the gap without exact exchange is narrow or closed, as it is here, HSE06's electronic permittivity can be far off."]}, "run_times": {"this_property": ["HSE06 single point (7 atoms, 32 k-points): 14 s on 16 vCPUs (AMD EPYC).", "HSE06 DFPT permittivity and Born charges with their ground state (7 atoms, 32 k-points): 9.5 min on 16 vCPUs (AMD EPYC).", "HSE06 DFPT permittivity and Born charges with their ground state (7 atoms, 128 k-points): 29 min on 32 vCPUs (AMD EPYC).", "r²SCAN DFPT permittivity and Born charges with their ground state (7 atoms, 32 k-points): 2.4 min on 4 vCPUs (AMD EPYC).", "r²SCAN DFPT permittivity and Born charges with their ground state (7 atoms, 128 k-points): 2.4 min on 16 vCPUs (AMD EPYC).", "r²SCAN DFPT permittivity and Born charges with their ground state (7 atoms, 5×5×5 k-mesh, 7×7×7 k-mesh for the density and further k-points of its own for the field's response): 99 s on 16 vCPUs (AMD EPYC).", "Together these used 19 vCPU-hours."]}}